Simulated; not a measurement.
{"formula": "UCoP2", "space_group": "P4/nmm", "property": "orbital make-up of the electronic states", "method": {"name": "r²SCAN, with Löwdin's projections of the states", "program": "our DFT code", "known_error": "In our tests on 61 crystals, our DFT code and VASP agreed within 0.05 eV on a centre and 1 point on a share nine times in ten, but another choice of orbitals often changes a share by 10 to 60% of itself, and typically moves a centre by 0.1 eV, or by 0.3 for an early metal's d and 0.7 for a metal's p."}, "notes": ["Our DFT code projects the states on free atoms' orbitals, made orthogonal by Löwdin's method, and our own script averages over energy, so counts and shares are approximate.", "A shell's centre is the mean energy of the middle 80% of its filled states, over all its element's atoms, and its marks are the means around their 10% and 90% points. Its count includes its share of the bonds, so a formally empty shell has one too.", "Energies are from the Fermi level, and states are counted down to −12 eV, or −17 for U 6d and P 3p. A shell may have gaps between its marks, so its centre is a mean and needn't be a level. Weight in a distant band can pull a mark far out, and the centre too.", "In reality the 5f states of U are much changed by spin–orbit coupling and by correlation, which are left out, so their figures are only a rough guide.", "Densities of states are of both spins, and are converged to about 5%, except beside narrow peaks and in dips. Those at the Fermi level are averaged over about 0.1 eV, so beside a steep edge they take in its tail.", "The rest of the states lies in shells that aren't named, such as most elements' outer s, or in no orbital, as between the atoms. Most metals' empty p shells aren't projected on, so their neighbours' counts and shares take in part of that weight.", "The d shell of U is wide enough to take in part of the neighbours' states, so its weight in the filled states and at the Fermi level can be too high.", "The remaining notes are on the crystal's structure and ground state.", "r²SCAN puts the magnetic metals Cr, Fe and Co too low in energy beside many of their compounds, so one that has been made can seem unstable, most of all where that element is among its competing phases.", "A partly filled 5f shell has several states in r²SCAN, and a calculation can end in one that is up to 0.1 eV per atom above the lowest, with another gap and another ranking of the magnetic orders. In our tests, r²SCAN's volumes for metals with moments on uranium ran from 4% too small to 7% too large.", "DFT can miss strong correlation in the 5f bands of uranium, so the real states at the Fermi level may be quite different.", "r²SCAN can give a metal moments that are too large, or that the real one lacks, and can choose the wrong order."], "caution": "The crystal's structure or ground state is in some doubt; see the notes after the results.", "structure": {"origin_choice": 2, "cell": {"a": 3.642, "c": 9.704}, "sites": [["U", "2c", 0.25, 0.25, 0.2667], ["Co", "2a", 0.75, 0.25, 0], ["P", "2b", 0.75, 0.25, 0.5], ["P", "2c", 0.25, 0.25, 0.8696]], "relaxed_in": "r²SCAN", "starting_structure": "a calculated one from the Materials Project"}, "values": {"filled_shells": {"U 6d": {"electrons_per_atom": 2.8, "centre_eV": null, "lower_mark_eV": null, "upper_mark_eV": -0.6}, "U 5f": {"electrons_per_atom": 3.0, "centre_eV": -0.56, "lower_mark_eV": -2.8, "upper_mark_eV": -0.1}, "Co 3d": {"electrons_per_atom": 7.9, "centre_eV": -2.25, "lower_mark_eV": -4.8, "upper_mark_eV": -0.8}, "P 3p": {"electrons_per_atom": 3.4, "centre_eV": -4.11, "lower_mark_eV": -6.9, "upper_mark_eV": -1.5}}, "states_at_the_fermi_level_per_eV_per_atom": 0.6, "mean_states_per_eV_per_atom_in_ranges_from_the_fermi_level": {"−1.5 to 0 eV": 1.07, "−0.3 to 0 eV": 1.17, "0 to 0.3 eV": 0.55, "0 to 1.5 eV": 0.88}, "shares_at_the_fermi_level_percent": {"U 5f": 69, "Co 3d": 12, "P 3p": 9, "U 6d": 7, "the rest": 3}, "states_at_the_fermi_level_per_eV_per_atom_of_its_element": {"U 6d": 0.17, "U 5f": 1.64, "Co 3d": 0.29, "P 3p": 0.11}}, "ground_state": {"method": "r²SCAN", "program": "our DFT code", "energy_above_hull_meV_per_atom": 75, "magnetic_order": "ferromagnetic"}, "notes_on_the_results": {"notes": ["Part of U 6d lies far down, among the s bands, which pull its lower mark down to −10.9 eV, and can pull its centre too, which comes out at −3.85 eV, so neither is given as a value.", "Within 1.5 eV of the Fermi level the density of states, per eV and atom and averaged over about 0.1 eV, is highest (2.01) at −0.35 eV. It stays above half of that from −0.58 to −0.12 eV. Within 1.5 eV of the Fermi level it is lowest (0.48) at +0.10 eV.", "The remaining notes are on the crystal's structure and ground state.", "Another structure of this formula, one built by analogy with a form of UNiP₂, in space group Pmm2, lies 20 meV per atom below the crystal.", "The ground state's moments on uranium are the spins alone, without the orbital moments that spin–orbit coupling brings. The real moments on uranium, and their order, may be quite different, and in many such metals they vanish."]}, "run_times": {"this_property": ["Our DFT code, r²SCAN single point with density of states (8 atoms, 400 k-points, 2,268-point k-mesh for the density of states, spin-polarised): 23 s on 16 vCPUs (AMD EPYC)."]}}